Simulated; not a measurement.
{"formula": "CsKCl2", "space_group": "R-3m", "property": "Bader charges", "method": {"name": "r²SCAN+rVV10, with Bader's analysis of the density", "program": "our DFT code", "known_error": "In our tests on over 100 crystals, our DFT code's and VASP's mean charges of an element differed by 0.01 e in the median, and by about 0.3 e at most, in perchlorates, where our DFT code's match a calculation with all the electrons."}, "notes": ["A Bader charge is not an oxidation state: in a salt it's usually smaller, and in an alloy it also counts how the atoms share the space.", "Our own script averages the atoms' charges, and gives any maximum of the density on a bond between two like atoms of a non-metal or metalloid to those atoms.", "The remaining notes are on the crystal's structure and ground state.", "The gap of a halide in r²SCAN+rVV10 is typically 25 to 35% too narrow, by our tests."], "values": {"mean_charges_e": {"Cs": 0.85, "K": 0.86, "Cl": -0.85}, "mean_basin_volumes_Å3": {"Cs": 38.9, "K": 22.0, "Cl": 39.4}}, "structure": {"cell": {"a": 4.603, "c": 23.19}, "sites": [["Cs", "3a", 0, 0, 0], ["K", "3b", 0, 0, 0.5], ["Cl", "6c", 0, 0, 0.2402]], "relaxed_in": "r²SCAN+rVV10", "starting_structure": "a calculated one from the Alexandria database"}, "ground_state": {"method": "r²SCAN+rVV10", "program": "our DFT code", "energy_above_hull_meV_per_atom": 31, "magnetic_order": "none"}, "run_times": {"this_property": ["Our DFT code, r²SCAN+rVV10 single point with Bader charges (4 atoms, 256 k-points): 12 s on 4 vCPUs (Intel Xeon)."]}}